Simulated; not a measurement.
{"formula": "Na2Sb5O3(SCN)2F9", "space_group": "P-1", "property": "electric field gradients and quadrupole couplings", "method": {"name": "r²SCAN+rVV10", "program": "dft", "known_error": "In our tests on 74 crystals, 83 quadrupole couplings of various elements lay typically 10% from the measured ones, and within 25% four times in five, though small ones can be far off."}, "notes": ["The gradients are for atoms at rest. Vzz is the tensor's principal value of largest size. A coupling is the size of eQVzz/h, for the isotope's tabulated quadrupole moment Q (Stone, IAEA, INDC(NDS)-0833, 2021). A site's number counts its element's sites in the structure's order.", "Spin–orbit coupling is left out, which can move the gradients at and beside Sb. In our tests it moved some heavy elements' by next to nothing, and Bi's in Bi₂Se₃ by over half.", "The remaining notes are on the crystal's structure and ground state.", "The gap in r²SCAN+rVV10 is typically 20 to 30% too narrow, by our tests."], "caution": "Some of these results are doubtful; see the notes after them.", "structure": {"cell": {"a": 6.926, "b": 9.351, "c": 13.028, "alpha": 74.77, "beta": 79.04, "gamma": 82.22}, "sites": [["Na", "2i", 0.1129, 0.2783, 0.0329], ["Na", "2i", 0.3287, 0.8536, 0.0777], ["Sb", "2i", 0.0339, 0.4325, 0.7655], ["Sb", "2i", 0.2273, 0.0785, 0.2945], ["Sb", "2i", 0.295, 0.0458, 0.7733], ["Sb", "2i", 0.4446, 0.6419, 0.882], ["Sb", "2i", 0.4528, 0.6566, 0.3576], ["C", "2i", 0.0426, 0.286, 0.5458], ["C", "2i", 0.2618, 0.7361, 0.6243], ["O", "2i", 0.2732, 0.2998, 0.7311], ["O", "2i", 0.4419, 0.8779, 0.3052], ["O", "2i", 0.5056, 0.8598, 0.7728], ["N", "2i", 0.0994, 0.7282, 0.3868], ["N", "2i", 0.2661, 0.6069, 0.6669], ["S", "2i", 0.2631, 0.9104, 0.566], ["S", "2i", 0.2452, 0.3019, 0.46], ["F", "2i", 0.0275, 0.7594, 0.1196], ["F", "2i", 0.1298, 0.4766, 0.8858], ["F", "2i", 0.1494, 0.2889, 0.205], ["F", "2i", 0.1809, 0.0298, 0.162], ["F", "2i", 0.1983, 0.7801, 0.9029], ["F", "2i", 0.3059, 0.5367, 0.0344], ["F", "2i", 0.3633, 0.0523, 0.913], ["F", "2i", 0.3832, 0.6435, 0.222], ["F", "2i", 0.4473, 0.2642, 0.0246]], "relaxed_in": "r²SCAN+rVV10", "starting_structure": "a calculated one from the Materials Project"}, "values": {"sites": {"Na1": {"Vzz_1e21_V_per_m2": 1.27, "asymmetry": 0.26, "isotope": "23Na", "quadrupole_coupling_size_MHz": 3.2, "highest_NQR_line_MHz": 1.62}, "Na2": {"Vzz_1e21_V_per_m2": 0.98, "asymmetry": 0.97, "isotope": "23Na", "quadrupole_coupling_size_MHz": 2.45, "highest_NQR_line_MHz": 1.41}, "Sb1": {"Vzz_1e21_V_per_m2": -36.6, "asymmetry": 0.19, "Vzz_axis": "at 58° to its shortest bond (to F)", "isotope": "121Sb", "quadrupole_coupling_size_MHz": 480, "highest_NQR_line_MHz": 143}, "Sb2": {"Vzz_1e21_V_per_m2": -39.6, "asymmetry": 0.12, "Vzz_axis": "at 29° to its shortest bond (to O)", "isotope": "121Sb", "quadrupole_coupling_size_MHz": 520, "highest_NQR_line_MHz": 156}, "Sb3": {"Vzz_1e21_V_per_m2": -36.3, "asymmetry": 0.2, "Vzz_axis": "at 60° to its shortest bond (to F)", "isotope": "121Sb", "quadrupole_coupling_size_MHz": 476, "highest_NQR_line_MHz": 142}, "Sb4": {"Vzz_1e21_V_per_m2": -31.1, "asymmetry": 0.42, "Vzz_axis": "at 34° to its shortest bond (to F)", "isotope": "121Sb", "quadrupole_coupling_size_MHz": 408, "highest_NQR_line_MHz": 119}, "Sb5": {"Vzz_1e21_V_per_m2": -38.4, "asymmetry": 0.06, "Vzz_axis": "at 57° to its shortest bond (to F)", "isotope": "121Sb", "quadrupole_coupling_size_MHz": 504, "highest_NQR_line_MHz": 151}, "C1": {"Vzz_1e21_V_per_m2": -3.44, "asymmetry": 0.03}, "C2": {"Vzz_1e21_V_per_m2": -3.56, "asymmetry": 0.05}, "O1": {"Vzz_1e21_V_per_m2": -7.43, "asymmetry": 0.8, "isotope": "17O", "quadrupole_coupling_size_MHz": 4.6, "highest_NQR_line_MHz": 1.26}, "O2": {"Vzz_1e21_V_per_m2": -7.87, "asymmetry": 0.53, "isotope": "17O", "quadrupole_coupling_size_MHz": 4.87, "highest_NQR_line_MHz": 1.39}, "O3": {"Vzz_1e21_V_per_m2": -8.06, "asymmetry": 0.53, "isotope": "17O", "quadrupole_coupling_size_MHz": 4.99, "highest_NQR_line_MHz": 1.42}, "N1": {"Vzz_1e21_V_per_m2": -3.18, "asymmetry": 0.14, "isotope": "14N", "quadrupole_coupling_size_MHz": 1.57, "highest_NQR_line_MHz": 1.23}, "N2": {"Vzz_1e21_V_per_m2": -2.8, "asymmetry": 0.04, "isotope": "14N", "quadrupole_coupling_size_MHz": 1.38, "highest_NQR_line_MHz": 1.05}, "S1": {"Vzz_1e21_V_per_m2": 19.1, "asymmetry": 0.12, "isotope": "33S", "quadrupole_coupling_size_MHz": 32.0, "highest_NQR_line_MHz": 16.0}, "S2": {"Vzz_1e21_V_per_m2": 19.5, "asymmetry": 0.11, "isotope": "33S", "quadrupole_coupling_size_MHz": 32.8, "highest_NQR_line_MHz": 16.4}, "F1": {"Vzz_1e21_V_per_m2": 9.37, "asymmetry": 0.16}, "F2": {"Vzz_1e21_V_per_m2": 11.3, "asymmetry": 0.04}, "F3": {"Vzz_1e21_V_per_m2": 8.51, "asymmetry": 0.08}, "F4": {"Vzz_1e21_V_per_m2": 11.4, "asymmetry": 0.06}, "F5": {"Vzz_1e21_V_per_m2": 10.0, "asymmetry": 0.17}, "F6": {"Vzz_1e21_V_per_m2": 8.72, "asymmetry": 0.6}, "F7": {"Vzz_1e21_V_per_m2": 11.6, "asymmetry": 0.18}, "F8": {"Vzz_1e21_V_per_m2": 12.3, "asymmetry": 0.17}, "F9": {"Vzz_1e21_V_per_m2": 12.1, "asymmetry": 0.31}}}, "ground_state": {"method": "r²SCAN+rVV10", "program": "dft", "energy_above_hull_meV_per_atom": 78, "magnetic_order": "none"}, "notes_on_the_results": {"notes": ["By Löwdin's projections, Sb1's p orbital along the axis of Vzz holds 0.74 electrons, and the two across it 0.46 each on average; Sb2's p orbital along the axis of Vzz holds 0.78 electrons, and the two across it 0.47 each on average; Sb5's p orbital along the axis of Vzz holds 0.79 electrons, and the two across it 0.49 each on average. These counts move charge from anions to cations, so they compare only between sites with like neighbours, and to about 0.03 electron. In our tests such counts followed large changes of a gradient, but not always those of about 10%.", "Where the asymmetry is near 1, Vzz's sign and axis say little."]}, "run_times": {"this_property": ["r²SCAN+rVV10 single point with electric field gradients (50 atoms, 60 k-points): 39 s on 16 vCPUs (AMD EPYC).", "r²SCAN+rVV10 single point (50 atoms, 60 k-points): 86 s on 16 vCPUs (AMD EPYC).", "Together these used 33 vCPU-minutes."]}}